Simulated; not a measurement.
{"formula": "ScPdGe", "space_group": "P-62m", "property": "vacancy", "of": {"defect": "Pd vacancy", "charge": 0}, "method": {"name": "r²SCAN supercell, relaxed in a fixed cell", "program": "dft", "known_error": "In 25 pure metals the vacancy's energy was 0.3 eV from the measured one on average and up to 1.1 eV off; no alloy or metallic compound was checked, and of magnetic compounds only two oxides, whose O vacancies were 0.3 and 0.9 eV too high."}, "notes": ["It is in a supercell of 54 atoms that repeats every 10.4 Å.", "In the compound the chemical potential of Pd is at most its element's, and wherever it is lower, the vacancy costs less by as much."], "caution": "The crystal's structure or ground state is in some doubt; see the notes after the results.", "structure": {"cell": {"a": 6.71, "c": 3.945}, "sites": [["Sc", "3f", 0.4231, 0, 0], ["Pd", "3g", 0.7515, 0, 0.5], ["Ge", "1a", 0, 0, 0], ["Ge", "2d", "1/3", "2/3", 0.5]], "relaxed_in": "r²SCAN", "starting_structure": "a calculated one from the Materials Project"}, "values": {"formation_energy_with_its_atom_put_in_its_element_eV": 2.1, "the_same_with_no_atom_moved_eV": 2.2, "element_as": "fcc Pd (space group Fm-3m, ferromagnetic in r²SCAN, unlike the real metal; the moments lower that metal by about 10 meV per Pd atom)", "change_of_net_moment_muB": 0.0}, "ground_state": {"method": "r²SCAN", "program": "dft", "energy_above_hull_meV_per_atom": 0, "magnetic_order": "none"}, "notes_on_the_results": {"notes": ["Relaxing moves the nearest atoms: 4 Ge by 0.04 Å inwards on average; 2 Pd by 0.01 Å inwards; 2 Sc by 0.06 Å inwards.", "A learned potential (PET-OMat) gave DFT its first guess, and found no other low minimum by pushing the atoms around this vacancy.", "The remaining notes are on the crystal's structure and ground state.", "Learned potentials relaxed some other structures of this formula and put them higher, and DFT didn't calculate them, so one may still be lower."]}, "run_times": {"this_property": ["The learned potential PET-OMat, relaxations of a supercell with a vacancy (53 atoms, 1 defect position): 27 s on 16 vCPUs (AMD EPYC).", "r²SCAN relaxation in a fixed cell, 2 runs (3×3×3 k-mesh): 52 s (54 atoms, 4 steps) and 64 s (53 atoms, 5 steps) on 16 vCPUs (AMD EPYC).", "r²SCAN single point, 5 runs: from 36 s (53 atoms, 3×3×3 k-mesh) to 2.7 min (53 atoms, 175 k-points) on 16 vCPUs (AMD EPYC), summing to 7.1 min.", "r²SCAN single point (9 atoms, 162 k-points): 16 s on 4 vCPUs (AMD EPYC).", "Together these used 2.6 vCPU-hours.", "Its runs, timed or not, include those on the perfect crystal, but not any shared ones behind its element's energy."]}}